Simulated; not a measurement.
{"formula": "NaAsS2", "space_group": "P2_1/c", "property": "the gap and the moments in a hybrid functional", "method": {"name": "a hybrid functional, starting from the crystal as relaxed in r²SCAN", "program": "dft", "settings": {"hybrid": "PBE0"}, "run_in": "PBE0", "as_run": ["The DFT code calculated the crystal as relaxed in r²SCAN, with no atom moved, in PBE0, which has 25% exact exchange at every range, with the rest of exchange and correlation from PBE."], "in_general": "Bands and any moments are made self-consistent in the hybrid from the ground state's magnetic order, with atoms held and without spin–orbit coupling. The less a crystal screens, the more exact exchange it needs. In our tests against 125 nonmagnetic solids' measured gaps, HSE06 was mostly nearer where PBE0 gave under 5 eV, which averaged 0.5 too wide. PBE0 was nearer above. Beyond 6.5 eV both fell short. The DFT code gives the levels and the moments, and our own scripts find the band edges among them."}, "notes": ["The DFT code calculated the crystal as relaxed in r²SCAN, with no atom moved, in PBE0, which has 25% exact exchange at every range, with the rest of exchange and correlation from PBE."], "structure": {"cell": {"a": 5.855, "b": 11.526, "c": 5.608, "beta": 90.65}, "sites": [["Na", "4e", -0.0013, 0.1248, 0.2631], ["As", "4e", 0.4423, 0.1444, 0.7499], ["S", "4e", 0.0725, 0.1258, 0.7644], ["S", "4e", 0.4942, 0.6606, 0.1605]], "relaxed_in": "r²SCAN", "starting_structure": "a measured one from the Crystallography Open Database"}, "values": {"band_gap_by_PBE0_in_eV": 2.7}, "notes_on_the_results": {"notes": ["Band gap (PBE0): 2.70 eV, direct, at the zone-boundary point k = (0.5, 0, 0). r²SCAN's own gap is 1.55 eV, and direct. Here k is in the reciprocal axes of the conventional cell."]}, "run_times": {"this_calculation": ["PBE0 single point with band energies (16 atoms, 24 k-points, bands at 5 k-points): 31 s on 16 vCPUs (AMD EPYC)."]}}